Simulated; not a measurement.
{"formula": "CsRb2TlCl6", "space_group": "R-3", "property": "relaxed structure and formation energy", "method": {"name": "r²SCAN+rVV10", "program": "dft"}, "notes": ["The values with spin–orbit coupling rest on a further run, with no atom moved. All the others leave it out.", "The hull is built from a list of measured and predicted phases of these elements, in the same method. Most of those were relaxed by a learned potential and then loosely by DFT, which in a few left the potential's cell as it was.", "Without spin–orbit coupling, which lowers free atoms of Tl, Pb, Bi and Po, the cohesive energy is too high.", "The formation energy is relative to bcc Cs, bcc Rb, hcp Tl and Cl₂ molecules.", "Our list of phases has no other structure of this formula, so none was compared.", "The gap of a halide in r²SCAN+rVV10 is typically 25 to 35% too narrow, by our tests."], "values": {"formation_energy_eV_per_atom": -1.782, "energy_above_hull_meV_per_atom": 57, "cohesive_energy_eV_per_atom": 3.05, "band_gap_eV": 3.13, "gap_is_direct": false, "least_direct_gap_eV": 3.27, "density_g_per_cm3": 3.37, "volume_Å3_per_atom": 35.54, "magnetic_order": "none", "formation_energy_with_spin_orbit_eV_per_atom": -1.773, "band_gap_with_spin_orbit_eV": 3.11, "least_direct_gap_with_spin_orbit_eV": 3.26, "dimensions_of_bonding": 3, "is_polar": false, "nearest_neighbours_Å": {"Tl–Cl": 2.6, "Rb–Cl": 3.27, "Cs–Cl": 3.35}, "neighbours": {"Cs": "6 Cl at 3.35 Å [CsCl₆ octahedron, angles 79 to 101°]", "Rb": "6 Cl (3 at 3.27 and 3 at 3.39 Å)", "Tl": "6 Cl at 2.60 Å [TlCl₆ octahedron]", "Cl": "1 Tl at 2.60 Å, 2 Rb at 3.27 and 3.39 Å and 1 Cs at 3.35 Å"}, "lowest_mixture_of_other_formulas": [{"formula": "Rb3TlCl6", "space_group": "P2_1/c", "share_of_atoms": 0.667, "formation_energy_eV_per_atom": -1.826, "structure_is_from": "the Materials Project"}, {"formula": "Cs3TlCl6", "space_group": "Pbcm", "share_of_atoms": 0.333, "formation_energy_eV_per_atom": -1.866, "structure_is_by_analogy": true}], "energy_above_that_mixture_meV_per_atom": 57}, "structure": {"cell": {"a": 8.252, "c": 18.078}, "sites": [["Cs", "3a", 0, 0, 0], ["Rb", "6c", 0, 0, 0.2712], ["Tl", "3b", 0, 0, 0.5], ["Cl", "18f", 0.0236, 0.2687, 0.583]], "relaxed_in": "r²SCAN+rVV10", "before_relaxation": {"source": "a calculated one from the Alexandria database", "space_group": "R3", "cell": {"a": 8.084, "c": 20.632}, "sites": [["Cs", "3a", 0, 0, 0], ["Rb", "3a", 0, 0, 0.2118], ["Rb", "3a", 0, 0, 0.7208], ["Tl", "3a", 0, 0, 0.51], ["Cl", "9b", 0.0168, 0.7492, 0.5896], ["Cl", "9b", 0.0788, 0.3736, 0.1079]]}}, "notes_on_the_results": {"notes": ["DFT reaches this structure both by itself and after a learned potential has taken the relaxation's first steps. No distortion of lower symmetry was looked for, except any that an order of spins or orbitals brings, so the crystal may be unstable against one.", "The crystal's relaxation began in space group R3 with 10 atoms in the primitive cell, and ended within 0.03 Å of the higher symmetry of space group R-3.", "No moments survive from a start with parallel spins.", "The band gap is indirect, from the zone-boundary point k = (0.5, 0, 0.5) to Γ. The least direct gap lies at Γ. Here k is in the reciprocal axes of the conventional cell."], "on_the_method": {"known_error": "On compounds with a large volume per atom in our tests, it missed measured formation enthalpies by 0.06 eV per atom and volumes by 1.7% on average. Its competing phases and elements may have used any of our builds. Put on one zero, their energies agreed within 0.13 meV per atom in nine of ten, but about one magnetic run in fifty ended in another state."}}, "run_times": {"relaxation_and_ground_state": ["The learned potential PET-MAD, first guess at the structure, which DFT may not use (10 atoms): 10 s on 4 vCPUs (Intel Xeon).", "r²SCAN+rVV10 single point, 3 runs (10 atoms, 3×3×3 k-mesh): from 12 s to 22 s (spin-polarised) on 4 vCPUs (Intel Xeon), summing to 54 s.", "r²SCAN+rVV10 relaxation, 4 runs (10 atoms): from 10 s (3×3×3 k-mesh, 2 steps) to 46 s (3×3×3 k-mesh, 11 steps) on 4 vCPUs (Intel Xeon), summing to 96 s.", "r²SCAN+rVV10 relaxation (10 atoms, 5×5×5 k-mesh, 2 steps): 7 s on 16 vCPUs (Intel Xeon).", "r²SCAN+rVV10 single point with band energies (10 atoms, 3×3×3 k-mesh, bands at 47 k-points): 12 s on 16 vCPUs (Intel Xeon).", "r²SCAN+rVV10 single point with band energies (10 atoms, 3×3×3 k-mesh, bands at 25 k-points): 23 s on 4 vCPUs (Intel Xeon).", "r²SCAN+rVV10+SOC single point with band energies (10 atoms, 3×3×3 k-mesh, bands at 9 k-points): 8 s on 16 vCPUs (Intel Xeon).", "Together these used 19 vCPU-minutes."]}}